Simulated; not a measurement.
{"formula": "LaCu2GeSi", "space_group": "I4mm", "property": "orbital make-up of the electronic states", "method": {"name": "r²SCAN, with Löwdin's projections of the states", "program": "our DFT code", "known_error": "In our tests on 61 crystals, our DFT code and VASP agreed within 0.05 eV on a centre and 1 point on a share nine times in ten, but another choice of orbitals often changes a share by 10 to 60% of itself, and typically moves a centre by 0.1 eV, or by 0.3 for an early metal's d and 0.7 for a metal's p."}, "notes": ["Our DFT code projects the states on free atoms' orbitals, made orthogonal by Löwdin's method, and our own script averages over energy, so counts and shares are approximate.", "A shell's centre is the mean energy of the middle 80% of its filled states, over all its element's atoms, and its marks are the means around their 10% and 90% points. Its count includes its share of the bonds, so a formally empty shell has one too.", "Energies are from the Fermi level, and states are counted down to −12 eV, or −17 for La 5d, Ge 4s, Ge 4p and Si 3p. A shell may have gaps between its marks, so its centre is a mean and needn't be a level. Weight in a distant band can pull a mark far out, and the centre too.", "Densities of states are of both spins, and are converged to about 5%, except beside narrow peaks and in dips. Those at the Fermi level are averaged over about 0.1 eV, so beside a steep edge they take in its tail.", "The rest of the states lies in shells that aren't named, such as most elements' outer s, or in no orbital, as between the atoms. Most metals' empty p shells aren't projected on, so their neighbours' counts and shares take in part of that weight.", "The d shell of La is wide enough to take in part of the neighbours' states, so its weight in the filled states and at the Fermi level can be too high.", "The f shell of La is empty in the free atom, so its count is mixed in from other states, and its weight in the filled states and at the Fermi level depends much on the projection."], "structure": {"cell": {"a": 4.188, "c": 10.002}, "sites": [["La", "2a", 0, 0, 0], ["Cu", "4b", 0, 0.5, 0.2454], ["Ge", "2a", 0, 0, 0.378], ["Si", "2a", 0, 0, 0.6272]], "relaxed_in": "r²SCAN", "starting_structure": "a calculated one from the Open Quantum Materials Database"}, "values": {"filled_shells": {"La 5d": {"electrons_per_atom": 2.3, "centre_eV": -2.77, "lower_mark_eV": -8.3, "upper_mark_eV": -0.5}, "La 4f": {"electrons_per_atom": 0.2, "centre_eV": -2.0, "lower_mark_eV": -5.6, "upper_mark_eV": -0.2}, "Cu 3d": {"electrons_per_atom": 9.7, "centre_eV": -3.48, "lower_mark_eV": -4.4, "upper_mark_eV": -2.3}, "Ge 4s": {"electrons_per_atom": 1.4, "centre_eV": -8.92, "lower_mark_eV": -10.3, "upper_mark_eV": -3.6}, "Ge 4p": {"electrons_per_atom": 3.2, "centre_eV": -3.1, "lower_mark_eV": -6.4, "upper_mark_eV": -0.8}, "Si 3p": {"electrons_per_atom": 3.1, "centre_eV": -3.23, "lower_mark_eV": -6.5, "upper_mark_eV": -0.9}}, "states_at_the_fermi_level_per_eV_per_atom": 0.29, "mean_states_per_eV_per_atom_in_ranges_from_the_fermi_level": {"−1.5 to 0 eV": 0.49, "−0.3 to 0 eV": 0.32, "0 to 0.3 eV": 0.25, "0 to 1.5 eV": 0.27}, "shares_at_the_fermi_level_percent": {"La 5d": 27, "Ge 4p": 21, "Si 3p": 19, "Cu 3d": 14, "La 4f": 6, "Ge 4s": 2, "the rest": 11}, "states_at_the_fermi_level_per_eV_per_atom_of_its_element": {"La 5d": 0.39, "La 4f": 0.083, "Cu 3d": 0.1, "Ge 4s": 0.023, "Ge 4p": 0.3, "Si 3p": 0.28}}, "ground_state": {"method": "r²SCAN", "program": "our DFT code", "energy_above_hull_meV_per_atom": 0, "magnetic_order": "none"}, "notes_on_the_results": {"notes": ["Within 1.5 eV of the Fermi level the density of states, per eV and atom and averaged over about 0.1 eV, is highest (0.83) at the lower end of that range. Within 1.5 eV of the Fermi level it is lowest (0.14) at +0.55 eV."]}, "run_times": {"this_property": ["Our DFT code, r²SCAN single point with density of states (5 atoms, 9×9×9 k-mesh, 17×17×17 k-mesh for the density of states): 57 s on 4 vCPUs (AMD EPYC)."]}}